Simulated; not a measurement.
{"formula": "C17H18O", "space_group": "P-1", "property": "relaxed structure and formation energy", "method": {"name": "r²SCAN+rVV10", "program": "dft", "known_error": "On molecular and organic crystals with hydrogen in our tests, none with a Hubbard U, it put 14 formation energies 0.1 eV per atom below their measured enthalpies, and made volumes 5% too small, on average. Its competing phases and elements may have used any of our builds. Put on one zero, their energies agreed within 0.13 meV per atom in nine of ten, but about one magnetic run in fifty ended in another state."}, "notes": ["The hull is built from a list of measured and predicted phases of these elements, in the same method. Most of those were relaxed by a learned potential and then loosely by DFT, which in a few left the potential's cell as it was.", "The formation energy leaves out zero-point energy, which matters with so much hydrogen.", "The cohesive energy is relative to free atoms, and not to free molecules.", "An organic compound can lie far above the hull and still keep, since its bonds change only over high barriers.", "The groups are judged by their atoms' distances, and leave out bonds to metals.", "A label such as C1 counts that element's sites, in the structure's order.", "The formation energy is relative to graphite, H₂ molecules and O₂ molecules.", "Our list of phases has no other structure of this formula, so none was compared.", "In a crystal of molecules, the gap in r²SCAN+rVV10 was typically 35 to 45% narrower than by G₀W₀ in our tests."], "values": {"formation_energy_eV_per_atom": -0.105, "energy_above_hull_meV_per_atom": 127, "cohesive_energy_eV_per_atom": 4.99, "band_gap_eV": 3.79, "gap_is_direct": false, "least_direct_gap_eV": 3.88, "density_g_per_cm3": 1.27, "volume_Å3_per_atom": 8.63, "magnetic_order": "none", "covalent_groups_of_non_metals_per_formula_unit": {"C17H18O": 1}, "dimensions_of_bonding": 0, "is_polar": false, "nearest_neighbours_Å": {"C–H": 1.08, "C–O": 1.22, "C–C": 1.39}, "neighbours": {"C1, C2, C4, C5, C6, C12, C13, C14 and C15": "1 H at 1.08 to 1.09 Å and 2 C at 1.39 to 1.40 Å (C–C–C 120 to 121°)", "C3 and C16": "3 H at 1.09 to 1.10 Å and 1 C at 1.50 to 1.53 Å", "C7, C8 and C10": "3 C at 1.39 to 1.51 Å", "C9": "2 H at 1.10 Å (105° apart) and 2 C at 1.51 and 1.53 Å (C–C–C 115°)", "C11": "1 H at 1.10 Å and 3 C (1 at 1.51 and 2 at 1.53 Å)", "C17": "1 O at 1.22 Å and 2 C at 1.50 and 1.51 Å", "H1, H2, H3, H4, H5, H6, H7, H8, H9, H10, H11, H12, H13, H14, H15, H16, H17 and H18": "1 C at 1.08 to 1.10 Å", "O": "1 C at 1.22 Å"}, "lowest_mixture_of_other_formulas": [{"formula": "CH4", "space_group": "I-43m", "share_of_atoms": 0.556, "formation_energy_eV_per_atom": -0.258, "structure_is_from": "the Materials Project"}, {"formula": "C", "share_of_atoms": 0.361}, {"formula": "H2O", "space_group": "R-3", "share_of_atoms": 0.083, "formation_energy_eV_per_atom": -1.067, "structure_is_from": "the Materials Project"}], "energy_above_that_mixture_meV_per_atom": 127}, "structure": {"cell": {"a": 5.71, "b": 9.796, "c": 11.127, "alpha": 92.94, "beta": 92.05, "gamma": 90.86}, "sites": [["C", "2i", 0.0093, 0.1813, 0.4933], ["C", "2i", 0.0251, 0.2797, 0.4085], ["C", "2i", 0.0549, 0.7359, 0.943], ["C", "2i", 0.0591, 0.55, 0.2917], ["C", "2i", 0.0651, 0.6466, 0.205], ["C", "2i", 0.1989, 0.159, 0.5715], ["C", "2i", 0.2321, 0.3559, 0.3981], ["C", "2i", 0.2442, 0.4599, 0.3072], ["C", "2i", 0.247, 0.9065, 0.0926], ["C", "2i", 0.2562, 0.6566, 0.1307], ["C", "2i", 0.2579, 0.7614, 0.0354], ["C", "2i", 0.405, 0.2347, 0.5629], ["C", "2i", 0.4227, 0.3308, 0.4758], ["C", "2i", 0.4365, 0.471, 0.2339], ["C", "2i", 0.442, 0.5679, 0.147], ["C", "2i", 0.4451, 0.0788, 0.2451], ["C", "2i", 0.4669, 0.9551, 0.1614], ["H", "2i", 0.0808, 0.2845, 0.8043], ["H", "2i", 0.0893, 0.4537, 0.6502], ["H", "2i", 0.0563, 0.6317, 0.9031], ["H", "2i", 0.0665, 0.8073, 0.8708], ["H", "2i", 0.1136, 0.2491, 0.0149], ["H", "2i", 0.1227, 0.7029, 0.6524], ["H", "2i", 0.0958, 0.9181, 0.1499], ["H", "2i", 0.152, 0.8773, 0.5009], ["H", "2i", 0.1845, 0.0858, 0.6407], ["H", "2i", 0.2188, 0.9802, 0.0225], ["H", "2i", 0.3457, 0.0518, 0.3232], ["H", "2i", 0.3451, 0.158, 0.2017], ["H", "2i", 0.4238, 0.752, -0.0106], ["H", "2i", 0.3828, 0.8816, 0.7238], ["H", "2i", 0.4072, 0.4255, 0.9092], ["H", "2i", 0.4165, 0.6099, 0.5293], ["H", "2i", 0.418, 0.598, 0.7563], ["H", "2i", 0.4483, 0.7782, 0.3742], ["O", "2i", 0.3457, 0.1008, 0.8521]], "relaxed_in": "r²SCAN+rVV10", "before_relaxation": {"source": "a measured one from the Crystallography Open Database", "space_group": "P-1", "cell": {"a": 5.815, "b": 10.006, "c": 11.392, "alpha": 92.98, "beta": 92.41, "gamma": 91.37}, "sites": [["C", "2i", 0.0145, 0.1842, 0.4888], ["C", "2i", 0.0265, 0.2803, 0.406], ["C", "2i", 0.0576, 0.7251, 0.9484], ["C", "2i", 0.0585, 0.5489, 0.2934], ["C", "2i", 0.0643, 0.6441, 0.2093], ["C", "2i", 0.2012, 0.1636, 0.5641], ["C", "2i", 0.2279, 0.3568, 0.3956], ["C", "2i", 0.2378, 0.4602, 0.307], ["C", "2i", 0.2448, 0.8982, 0.0922], ["C", "2i", 0.2497, 0.6543, 0.1356], ["C", "2i", 0.2518, 0.7553, 0.0406], ["C", "2i", 0.4029, 0.2384, 0.555], ["C", "2i", 0.4173, 0.3332, 0.4708], ["C", "2i", 0.4241, 0.4723, 0.2347], ["C", "2i", 0.4294, 0.5672, 0.1505], ["C", "2i", 0.4352, 0.0717, 0.2396], ["C", "2i", 0.4588, 0.9482, 0.1605], ["H", "2i", 0.0598, 0.2965, 0.7985], ["H", "2i", 0.0693, 0.4559, 0.6576], ["H", "2i", 0.0691, 0.6329, 0.9159], ["H", "2i", 0.0699, 0.7872, 0.8851], ["H", "2i", 0.091, 0.2644, 0.0152], ["H", "2i", 0.104, 0.7056, 0.6443], ["H", "2i", 0.1134, 0.9048, 0.1445], ["H", "2i", 0.123, 0.868, 0.5062], ["H", "2i", 0.1915, 0.0987, 0.6218], ["H", "2i", 0.2149, 0.9582, 0.0271], ["H", "2i", 0.342, 0.05, 0.3061], ["H", "2i", 0.3599, 0.141, 0.1952], ["H", "2i", 0.4003, 0.746, 0.0001], ["H", "2i", 0.4119, 0.8955, 0.731], ["H", "2i", 0.4417, 0.4272, 0.8977], ["H", "2i", 0.4427, 0.6174, 0.5359], ["H", "2i", 0.4502, 0.5858, 0.7567], ["H", "2i", 0.4683, 0.7753, 0.3934], ["O", "2i", 0.3568, 0.1026, 0.8483]]}}, "measured": ["Measured at 150 K: a = 5.815 Å, b = 10.006 Å, c = 11.392 Å, α = 92.98°, β = 92.41° and γ = 91.37° (Du et al., Macromolecules, 2020; COD 1559436). The relaxed volume is 6.1% smaller. In the measured cell, the relaxed fractional coordinates put every atom but H within 0.13 Å of its measured place, and every H within 0.27 Å. A measured place of H is often rough, above all where it was found with X-rays, which hardly see H and put it too near the atom that it is bonded to."], "notes_on_the_results": {"notes": ["DFT reaches this structure both by itself and after a learned potential has taken the relaxation's first steps. No distortion of lower symmetry was looked for, except any that an order of spins or orbitals brings, so the crystal may be unstable against one.", "Its volume ends 6% smaller than in the measured structure from which it began. The calculation leaves out thermal and zero-point expansion.", "The strongest bonds, judged by their lengths, form separate C₁₇H₁₈O groups, and the shortest contact between those is H–H at 2.30 Å. Between atoms other than H it is C–O at 3.28 Å.", "No moments survive from a start with parallel spins.", "The band gap is indirect, from Γ to a point near k = (0.4, −0.33, 0.17). The least direct gap lies at a point near k = (0.16, −0.18, 0.09). Here k is in the reciprocal axes of the conventional cell."]}, "run_times": {"relaxation_and_ground_state": ["The learned potential PET-MAD, first guess at the structure, which DFT may not use (72 atoms): 63 s on 4 vCPUs (AMD EPYC).", "r²SCAN+rVV10 single point, 2 runs (72 atoms, 16 k-points, spin-polarised): 12 to 25 s each on 16 vCPUs.", "r²SCAN+rVV10 relaxation, 4 runs (72 atoms): from 18 s (64 k-points, 2 steps) to 82 s (16 k-points, 13 steps) on 16 vCPUs, summing to 2.3 min.", "r²SCAN+rVV10 single point with band energies, 3 runs (72 atoms, 16 k-points): from 8 s (bands at 15 k-points) to 26 s (bands at 94 k-points) on 16 vCPUs (AMD EPYC), summing to 53 s.", "Together these used 65 vCPU-minutes."]}}